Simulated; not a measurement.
{"molecule": "GaCl", "what": "The cross section and rate for the ionisation of gallium monochloride by electrons, with its polarisability, in the gas", "formula": "ClGa", "about": "Each species is calculated as one molecule in vacuum, in its lowest form found. Molecules are chosen to fill series, and some have never been made.", "series": ["The ions of MCl, in the gas", "The ions of GaX, in the gas", "The ions of GaHₙCl, in the gas", "The ions of GaMeₙCl, in the gas", "The ions of GaEtₙCl, in the gas", "The ions of GaFₙCl, in the gas", "The ions of GaClₙ, in the gas", "The ions of GaClBrₙ, in the gas", "The ions of GaClIₙ, in the gas", "The ions of GaCl(NH2)ₙ, in the gas", "The ions of GaCl(NMe2)ₙ, in the gas", "The ions of GaCl(OH)ₙ, in the gas"], "method": {"structure": "The lowest form found of the neutral, a singlet, from starts that the learned potential OrbMol-v2 proposed. It was relaxed in ωB97X-D3(BJ), in PySCF.", "cross_section": "The binary-encounter-Bethe (BEB) model of Kim and Rudd (Phys. Rev. A 50, 3954), a formula with no fitted constant, on the binding and kinetic energies of Hartree–Fock orbitals from PySCF 2.15.1. Those are in def2-TZVP. The level with the largest share (97%) of the orbital that ωB97X-D3(BJ)'s ion lacks is moved to ωB97M-V's vertical ionisation energy, as is any that lies above that, and the others keep Hartree–Fock's energies, which are often too deep. The rates depend strongly on those levels, so they're rougher than the peak. It's the total over all the ions that a collision gives, but leaves out excitation followed by autoionisation. Orbitals of like energies are listed together. Atoms beyond Ne have that basis uncontracted, and SBKJC core potentials, after Huo and Kim (Chem. Phys. Lett. 319, 576). Ionisation from those cores is left out.", "on_G₀W₀'s_levels": "The same sum, on ωB97X-D3(BJ)'s orbitals in that basis, with their binding energies from PySCF's G₀W₀ (density-fitted, by analytic continuation), and with no level moved. Each estimates a band of the photoelectron spectrum, without spin–orbit coupling, though beyond about 20 eV a real band often breaks up into satellites. Levels that DFT puts deeper than 40 eV only keep DFT's energies, and are marked so. A level's make-up is Löwdin's, in the free atoms' orbitals.", "dipole_and_polarisability": "ωB97M-V without its VV10 term, in PySCF, with all electrons in x2c-TZVPPall and diffuse functions. The polarisability is the electronic part alone, from the dipole in small static fields."}, "checks_against_measurements": ["On 13 measured peak cross sections of main-group molecules (etchants, CO2 and halides of Si, Ga, Ge and Sn), BEB on Hartree–Fock's levels is off by a mean of 1.54 Å² (20.6%), and it misses the limits that were set beforehand (20% in values, 50% in their differences, and 85% of those with the right sign). Its mean signed error is -9.8%, and its largest is 3.71 Å². Its differences between related molecules are 38% off, and 10 of the 11 that are clearly not zero have the right sign. On those 13, BEB on G₀W₀'s levels is off by 22.7%, and misses the limits too. On 7 more (alcohols, oxides of nitrogen and C2H2), which are too few to judge, the two are off by 12.5% and 20.6%, or 16.1% and 19.5% with a rough value for SiMe4.", "The rates, and the cross sections away from the peak, aren't checked.", "On 240 measured photoelectron bands up to 20 eV, of 50 small closed-shell molecules with no metal (matched in order), G₀W₀ is off by a mean of 0.24 eV (1.6%) and at most 1.0 eV, which passes the limit of 3% that was set beforehand. On 58 measured first bands of closed shells, many with heavy atoms, G₀W₀ is off by a mean of 0.15 eV (1.3%) and at most 0.5 eV, which passes the limit of 3% that was set beforehand. Radicals' aren't checked.", "On 16 measured polarisabilities (of hydrides, halides, three metallocenes and OsO4), ωB97M-V is off by a mean of 0.31 Å³ (3.6%), which passes the limit of 6% that was set beforehand, as do its trends. It had no case like this one, so this counts as unchecked."], "vertical_ionisation_energy_eV": {"ωB97M-V": 9.99, "PBE0-D3(BJ)": 9.89, "r²SCAN-D4": 9.93, "B2GP-PLYP-D3(BJ)": 9.93, "CCSD(T)": 10.03}, "Hartree–Fock_orbitals_[binding_eV,kinetic_eV,electrons]": [[9.6, 21.4, 2, "moved to the ionisation energy"], [12.1, 22.7, 4], [14.8, 22.4, 2], [28.4, 28.7, 2], [32.5, 350.0, 10], [123.6, 166.7, 6], [179.7, 88.7, 2]], "BEB_cross_section_Å²": {"10 eV": 0.00143, "12 eV": 0.337, "15 eV": 1.41, "20 eV": 3.1, "30 eV": 4.99, "50 eV": 6.34, "70 eV": 6.5, "100 eV": 6.19, "200 eV": 4.87, "500 eV": 2.96, "1000 eV": 1.86}, "its_peak": {"eV": 66, "Å²": 6.51}, "BEB_rate_coefficient_for_Maxwellian_electrons_m³_per_s": {"kT = 2 eV": {"value": 2.2e-16, "with_the_methods'_highest_and_lowest_ionisation_energies": [2.2e-16, 2.3e-16]}, "kT = 3 eV": {"value": 1.8e-15, "with_the_methods'_highest_and_lowest_ionisation_energies": [1.8e-15, 1.8e-15]}, "kT = 5 eV": {"value": 1.1e-14, "with_the_methods'_highest_and_lowest_ionisation_energies": [1.1e-14, 1.1e-14]}, "kT = 10 eV": {"value": 5.2e-14, "with_the_methods'_highest_and_lowest_ionisation_energies": [5.2e-14, 5.2e-14]}}, "on_G₀W₀'s_levels": {"G₀W₀_levels_[binding_eV,kinetic_eV,electrons,make-up]": [[9.9, 24.6, 2, "46% Ga 4s, 36% Cl 3p"], [11.4, 23.3, 4, "94% Cl 3p"], [14.2, 22.8, 2, "51% Cl 3p, 44% Ga 4s"], [24.2, 112.9, 2, "64% Cl 3s, 26% Ga 3d"], [26.7, 255.1, 2, "73% Ga 3d, 23% Cl 3s"], [27.1, 355.1, 8, "100% Ga 3d"], [105.7, 165.6, 6, "100% Ga 3p", "DFT's"], [156.5, 87.9, 2, "100% Ga 3s", "DFT's"]], "BEB_cross_section_Å²": {"10 eV": 0.0196, "12 eV": 0.47, "15 eV": 1.65, "20 eV": 3.41, "30 eV": 5.4, "50 eV": 6.79, "70 eV": 6.94, "100 eV": 6.62, "200 eV": 5.26, "500 eV": 3.25, "1000 eV": 2.05}, "its_peak": {"eV": 66, "Å²": 6.95}, "BEB_rate_coefficient_for_Maxwellian_electrons_m³_per_s": {"kT = 2 eV": 2.6e-16, "kT = 3 eV": 2e-15, "kT = 5 eV": 1.2e-14, "kT = 10 eV": 5.7e-14}, "agreement": "Its first level, at 9.87 eV, is 1% below ωB97M-V's vertical ionisation energy. Its peak is 7% above that on Hartree–Fock's levels, and its rate at kT = 3 eV is 15% above theirs."}, "in_ωB97M-V": {"dipole_moment_D": 2.56, "mean_polarisability_Å³": 7.16}, "atoms_in_ωB97X-D3(BJ)_Å": "Ga 0.000 0.000 0.000; Cl -0.989 1.118 1.626", "run_times": ["ωB97X-D3(BJ) relaxations of a neutral species, with its vibrations, and its single points in four functionals and with spin–orbit coupling, and its ions at that structure, its Hartree–Fock orbitals and its dipole in small fields, in PySCF (2 atoms): 49 s on 4 vCPUs (AMD EPYC).", "ωB97X-D3(BJ) single points of a neutral and its cation, with the neutral's Hartree–Fock orbitals and G0W0 levels, in PySCF (2 atoms): 15 s on 4 vCPUs (AMD EPYC)."]}